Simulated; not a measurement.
{"title": "HF breaking the Ge–Ge dimer bond of (*Ge)₂(*GeF)GeF, on Ge(100)-(2×1), with one F on each dimer atom", "sort": "cleavage of a dimer bond", "process": "chemical etching, by neutral molecules or atoms in a vacuum, with no ions, light or solvent", "equation": "(*Ge)₂(*GeF)GeF + HF(g) → (*Ge)₂GeF₂ + *GeHF", "notation": "A star marks an atom that is bound to the rest of the solid, a dot a dangling bond, and (g) one molecule or atom in the gas.", "surface": "Ge(100)-(2×1), with one F on each dimer atom. It was made from the H-ended face, with F in place of each H.", "molecules": ["HF, hydrogen fluoride"], "series": [{"series": "A molecule breaks one of a surface atom's bonds (the proton's relay: none; the surface: Ge(100)-(2×1), with one F on each dimer atom; the site: 1; the bond: to *GeF (a dimer bond); the atom's end groups: F; the atom's bonds to the solid: 3)", "what_changes": "the etchant", "here": "HF"}, {"series": "A molecule breaks one of a surface atom's bonds (the etchant: HF; the proton's relay: none; the surface: Ge(100)-(2×1), with one F on each dimer atom; the site: 1; the atom's end groups: F; the atom's bonds to the solid: 3; the kind of bond: one to the solid)", "what_changes": "the bond", "here": "to *GeF (a dimer bond)"}, {"series": "A molecule breaks one of a surface atom's bonds (the etchant: HF; the proton's relay: none; the atom's end groups: F; the atom's bonds to the solid: 3; the kind of bond: one to the solid)", "what_changes": "the surface and its site, and where an atom has unlike bonds the one that breaks", "here": "Ge(100)-(2×1), with one F on each dimer atom; site 1; (*Ge)₂(*GeF)GeF; bond to *GeF (a dimer bond)"}, {"series": "A molecule breaks one of a surface atom's bonds (the etchant: HF; the proton's relay: none; the surface: Ge(100)-(2×1), with one F on each dimer atom; the site: 1; the atom's end groups at first: F; the kind of bond: one to the solid; the earlier steps' gas: F₂)", "what_changes": "the number of earlier steps on that atom, and where an atom has unlike bonds the one that breaks", "here": "0, (*Ge)₂(*GeF)GeF, bond to *GeF (a dimer bond)"}, {"series": "A molecule breaks one of a surface atom's bonds (the etchant: HX; the proton's relay: none; the surface: Ge(100)-(2×1), with one X on each dimer atom; the site: 1; the bond: to *GeX (a dimer bond); the atom's end groups: X; the atom's bonds to the solid: 3)", "what_changes": "the halogen X", "here": "F"}], "method": {"slab": "The slab was cut from the bulk crystal, with 7 atomic layers and an H-capped back. The lowest 2 layers and their H are held. For this record DFT relaxed all but the 32 held atoms of the slab's 80 (Ge₅₆H₁₆F₈), in a periodic cell of 11.31 by 11.31 Å at 90° (1.28 nm²) that is 25 Å high. The cell's sides and the held atoms' places were set beforehand, with our DFT code, another plane-wave PAW code.", "dft": "Plane-wave PAW DFT in VASP 6.6.1, with a cutoff of 500 eV, a 2×2 mesh of k-points shifted from Γ by 0.5 and 0.5 of a step, Gaussian smearing of 0.01 eV and a dipole correction. Each gas is one molecule in a box, at the same cutoff. The PAW datasets are VASP's F_GW_new, Ge_GW, Ge_d and H_GW, whose projectors are applied in real space on slabs. Of an element's two, the one with the d shell as valence is for its atoms in the bonds that the search named, those that leave, those bound to N, O or F before the step, and a gas's. Structures were converged on r²SCAN+rVV10's own forces, to 0.03 eV/Å unless a doubt says otherwise, by our optimiser, in which a learned potential only chooses the next point. Each energy is then a single point from a fresh start, with its total moment held at a whole number. Where a closed shell on a slab had orbitals that polarise easily, or a narrow gap, a start with opposed moments was tried too, and a triplet if that won, if the gap was narrow or, in r²SCAN+rVV10, if one atom had filled and empty levels close together. A molecule with a small gap was tried at other total moments. Other methods began from r²SCAN+rVV10's moments, and on a slab kept an open shell's total. The lowest state is given, and that search can miss a lower one. The values in HSE06-D3(BJ), rev-vdW-DF2 and RPBE are such single points on r²SCAN+rVV10's structures, and not those methods' own minima or saddles. RPBE has no dispersion term, so can put a state that dispersion binds, as it does a large adsorbed molecule, far too high. Short launches in RPBE start each run, seed its spins, and print the charges of r²SCAN+rVV10's orbitals, which they then hold still. Their energies and forces, of which VASP can warn, aren't used. HSE06's exact exchange is on VASP's coarser grid (PRECFOCK = Fast), which by an estimate puts about 1% of such cases off by 0.02 to 0.05 eV, or over 10% of a small value.", "search": "Paths were searched with the potential PET-MAD (PET-MAD-S 1.6, learned from r²SCAN without spin), with D3(BJ) added. From 1 choice of reacting atoms it relaxed 96 poses with the bonds half made, tried to climb from 2 of them to saddles, and drove the bonds from 26 other starts, and found 2 paths, repeats included. 2 of the lowest paths were then tried in DFT. The record gives one that runs downhill from the gas if there is one, and otherwise the lowest, preferring those without side reactions. Each saddle has a negative curvature in DFT, and was followed down on both sides. A lower path, or another reaction altogether, may exist. Any barrier between the gas and the path's start wasn't searched for in DFT. Beside those counts, a second search from 21 new starts, with another learned potential, offered DFT one further path. The path that is given came from it. The lowest product was also sought by a second search, from new starts. DFT also relaxed an adsorbed form that an earlier search had met on this surface, for this step or another. That gave the adsorbed complex.", "clusters": "A value “on a cluster” is the slab's in HSE06-D3(BJ), plus the named method's less HSE06-D3(BJ)'s on H13F3Ge9, which is cut from each structure around the reacting atoms, with H on its 12 cut bonds. A gas is its own cluster. Those runs are PySCF's, all-electron and scalar-relativistic (X2C), with density fitting and no counterpoise correction. The functionals are in x2c-TZVPPall with added diffuse functions, and the VV10 and rVV10 terms are evaluated on densities that were converged without them. Whatever the cluster leaves out, such as most of a molecule's binding by dispersion, stays the hybrid's. As a test of the cut, the change from r²SCAN+rVV10 to HSE06-D3(BJ) in the barrier differs by 0.01 eV between cluster and slab, or 0% of that value. In six steps of deposition, ωB97M-V's values on a cluster lay a mean 0.07 eV (6%) from its values on the whole slab in our DFT code, mostly binding more, and 0.19 eV (25%) for one adsorption.", "zero_point_terms": "They are harmonic, from the vibrations of 10 atoms at and around the reacting bonds, with all the others held. DFT's are from central differences of 0.03 Å, which soften the turning of an X–H, so that a free H₂'s or HF's reads up to about 200i cm⁻¹. "}, "known_errors": ["Where 17 saddles from the same search were set against experiments, mostly for small molecules on silicon and metals, r²SCAN+rVV10's energy from the gas was off by 0.38 eV on average (70% of their mean size), and too low in 16. Against seven measured activation energies of eliminations from silanes, halodisilanes and germanes in the gas, r²SCAN+rVV10 with zero-point terms was off by 0.18 eV on average (8%), and missed our mark on the changes between like reactions (0.28 eV off, or about 100% of their mean size). On those molecules ωB97M-V (7%) and CCSD(T) (5%) met our marks. The highest step of one atom's removal didn't predict the measured activation energies of eight whole etches of Si and SiO₂, and missed our mark. Three of those, all by halogens or their atoms, had a stage for which no path to a stable product was found, and the other five were off by 0.8 eV on average (about 80%). These checks, and any counts of repeated searches, are from calculations in our DFT code, another code. The quickest 26 of 28 steps that were searched afresh in both codes had the same sort of outcome, though in one a search found only a part of the path. Their r²SCAN+rVV10 barriers and other energies differed by a mean 0.018 eV (under 2%), and by at most 0.05 eV but for two reaction energies (0.13 and 0.28 eV), whose searches probably found different products. The other 2 weren't compared.", "In a random 44 steps with a whole barrier, a harder search from another seed moved that by a mean 0.04 eV (3%), and lowered no highest saddle by over 0.05 eV, but in two it found only a barrier 0.3 or 0.5 eV (5 or 48%) higher. Of eight with a partial or stray path, it lowered one by 1.05 eV (75% of those barriers' mean). Of 11 with no barrier, it gave a saddle in one. ", "Energies are electronic ones, extrapolated to no smearing, with no zero-point, thermal or entropy terms and no spin–orbit coupling. They hold for this slab and coverage, and the slab's size wasn't varied for this case."], "reacting_bonds": {"mechanism_searched": "The reacting Ge atom gains F, and the Ge atom from which it parts gains H.", "site_and_mechanism": "directly", "bonds_to_form": ["Ge49–F81", "Ge52–H82"], "bonds_to_break": ["F81–H82", "Ge49–Ge52"]}, "outcome": "One saddle was found on the path.", "values": [{"quantity": "barrier", "definition": "The energy of the saddle less that of the adsorbed complex. The path itself starts 0.08 eV above the latter, and no barrier between those two was calculated.", "eV": {"r²SCAN+rVV10": 1.33, "HSE06-D3(BJ)": 1.4, "rev-vdW-DF2": 1.17, "RPBE": 1.21, "ωB97M-V on a cluster": 1.42}, "agreement": "The slab's 3 methods with dispersion span 0.23 eV, or 17% of r²SCAN+rVV10's value.", "zero_point_term_to_add_eV": {"r²SCAN+rVV10": -0.04}}, {"quantity": "saddle's energy from the gas", "definition": "The energy of the saddle less that of the reactants apart. It's negative where the saddle lies below the gas's level.", "eV": {"r²SCAN+rVV10": 0.75, "HSE06-D3(BJ)": 0.94, "rev-vdW-DF2": 0.67, "RPBE": 1.07, "ωB97M-V on a cluster": 0.93}, "agreement": "The slab's 3 methods with dispersion agree on the sign, and span 0.27 eV, or 36% of r²SCAN+rVV10's value. RPBE, without dispersion, has the same sign as r²SCAN+rVV10.", "zero_point_term_to_add_eV": {"r²SCAN+rVV10": 0.02}}, {"quantity": "reverse barrier", "definition": "The energy of the saddle less that of the path's end.", "eV": {"r²SCAN+rVV10": 1.7, "HSE06-D3(BJ)": 1.63, "rev-vdW-DF2": 1.42, "RPBE": 1.27, "ωB97M-V on a cluster": 1.86}, "agreement": "The slab's 3 methods with dispersion span 0.28 eV, or 16% of r²SCAN+rVV10's value.", "zero_point_term_to_add_eV": {"r²SCAN+rVV10": 0.01}}, {"quantity": "adsorption energy", "definition": "The energy of the adsorbed complex less that of the reactants apart. It's negative where the gas binds, before it reacts. Only places near the reacting sites were searched.", "eV": {"r²SCAN+rVV10": -0.58, "HSE06-D3(BJ)": -0.47, "rev-vdW-DF2": -0.5, "RPBE": -0.14, "ωB97M-V on a cluster": -0.49}, "agreement": "The slab's 3 methods with dispersion agree on the sign, and span 0.11 eV, or 19% of r²SCAN+rVV10's value. RPBE, without dispersion, has the same sign as r²SCAN+rVV10.", "zero_point_term_to_add_eV": {"r²SCAN+rVV10": 0.06}}, {"quantity": "reaction energy", "definition": "The energy of the path's end less that of the reactants apart. It's negative where the step releases energy. The product is the minimum in which this path ends, and may not be the lowest.", "eV": {"r²SCAN+rVV10": -0.94, "HSE06-D3(BJ)": -0.69, "rev-vdW-DF2": -0.75, "RPBE": -0.2, "ωB97M-V on a cluster": -0.93}, "agreement": "The slab's 3 methods with dispersion agree on the sign, and span 0.25 eV, or 27% of r²SCAN+rVV10's value. RPBE, without dispersion, has the same sign as r²SCAN+rVV10.", "zero_point_term_to_add_eV": {"r²SCAN+rVV10": 0.01}}], "rate_constants": {"about": "log₁₀ of rates in s⁻¹ over one saddle at one site, by harmonic transition-state theory. Each takes its method's energies, and r²SCAN+rVV10's quantum vibrations of the atoms that the zero-point terms cover, with those under 50 cm⁻¹ raised to that. The spread is that of the methods with dispersion. It isn't the whole error, since tunnelling, other paths, anharmonic motion and the other atoms' entropy are left out. None is given where a barrier is too low for the theory, or from a molecule that the method binds by under 3kT. They haven't been checked against measurements, and aren't rates of growth or etching.", "tables": [{"of": "From the gas over the saddle. It's for a free site and an ideal gas at 1 Torr, and holds while adsorbed molecules mostly desorb again. None is given where they would mostly fill the site.", "rates": [{"celsius": 25, "log10_per_second": {"r²SCAN+rVV10": -9.8, "HSE06-D3(BJ)": -12.9, "rev-vdW-DF2": -8.4, "RPBE": -15.2, "ωB97M-V on a cluster": -12.7}, "spread_in_decades": 4.5}, {"celsius": 250, "log10_per_second": {"r²SCAN+rVV10": -4.2, "HSE06-D3(BJ)": -5.9, "rev-vdW-DF2": -3.4, "RPBE": -7.3, "ωB97M-V on a cluster": -5.9}, "spread_in_decades": 2.5}, {"celsius": 600, "log10_per_second": {"r²SCAN+rVV10": -1.1, "HSE06-D3(BJ)": -2.2, "rev-vdW-DF2": -0.6, "RPBE": -2.9, "ωB97M-V on a cluster": -2.1}, "spread_in_decades": 1.6}]}, {"of": "From the adsorbed complex over the saddle. The molecule can desorb instead, so this doesn't rank gases by how readily they react.", "rates": [{"celsius": 25, "log10_per_second": {"r²SCAN+rVV10": -9.3, "HSE06-D3(BJ)": -10.5, "rev-vdW-DF2": -6.5, "RPBE": null, "ωB97M-V on a cluster": -10.8}, "spread_in_decades": 4.3}, {"celsius": 250, "log10_per_second": {"r²SCAN+rVV10": 0.1, "HSE06-D3(BJ)": -0.6, "rev-vdW-DF2": 1.7, "RPBE": null, "ωB97M-V on a cluster": -0.7}, "spread_in_decades": 2.4}, {"celsius": 600, "log10_per_second": {"r²SCAN+rVV10": 5.1, "HSE06-D3(BJ)": 4.7, "rev-vdW-DF2": 6.1, "RPBE": null, "ωB97M-V on a cluster": 4.6}, "spread_in_decades": 1.5}]}, {"of": "Backwards from the path's end over the saddle.", "rates": [{"celsius": 25, "log10_per_second": {"r²SCAN+rVV10": -15.7, "HSE06-D3(BJ)": -14.6, "rev-vdW-DF2": -11.0, "RPBE": -8.5, "ωB97M-V on a cluster": -18.5}, "spread_in_decades": 7.5}, {"celsius": 250, "log10_per_second": {"r²SCAN+rVV10": -3.1, "HSE06-D3(BJ)": -2.4, "rev-vdW-DF2": -0.4, "RPBE": 1.0, "ωB97M-V on a cluster": -4.7}, "spread_in_decades": 4.3}, {"celsius": 600, "log10_per_second": {"r²SCAN+rVV10": 3.6, "HSE06-D3(BJ)": 4.0, "rev-vdW-DF2": 5.2, "RPBE": 6.1, "ωB97M-V on a cluster": 2.7}, "spread_in_decades": 2.5}]}]}, "notes": ["A separate search over sites and conformers found no product of this equation alone that lies more than 0.05 eV below this path's."], "states": {"about": "All of these are r²SCAN+rVV10's, unless a key names another method. An atom's number is its place in the cell, and a bonded neighbour is any atom within about 1.3 times the sum of the covalent radii, which at a saddle can be a mere contact. Energies count from the surface before the step, with any arriving gas far away. An imaginary wavenumber is from DFT's curvature along a direction that the optimiser's model gave, so its size is roughly a lower limit. Stiff vibrations are the harmonic ones above 1300 cm⁻¹, of the atoms around the reacting bonds alone. A slab's gap and edges are those of the whole thin slab at its k-points, surface states and underside included, so they aren't the material's own. Those points omit Γ, so they can overstate even the slab's gap, and serve only to compare states. Where a molecule has no bound empty level, its LUMO is a state of its box. The dipole is the whole cell's, and is positive where its positive end is on top. Bader's charges are left out where their basins were doubtful, and on a slab with covalent bonds between like atoms, where their signs can mislead. Hirshfeld's are on another scale, and are usually several times smaller. ", "in_order": [{"state": "the surface before the step", "is": "a minimum", "lengths_Å": {"Ge49–Ge52": 2.52}, "bonded_neighbours_Å": {"Ge49": "F73 1.74, Ge42 2.44, Ge41 2.44, Ge52 2.52", "Ge52": "F76 1.74, Ge45 2.44, Ge44 2.44, Ge49 2.52"}, "hirshfeld_charges_e": {"Ge49": 0.21, "Ge52": 0.21}, "gap_eV": {"r²SCAN+rVV10": 1.35, "HSE06-D3(BJ)": 1.74}, "band_edges_from_the_vacuum_eV": {"r²SCAN+rVV10": {"highest_filled": -7.3, "lowest_empty": -5.94}, "HSE06-D3(BJ)": {"highest_filled": -7.59, "lowest_empty": -5.85}}, "dipole_e_Å": -1.77}, {"state": "the arriving gas", "is": "a molecule of HF", "lengths_Å": {"F81–H82": 0.92}, "stiff_vibrations_per_cm": [4055], "bonded_neighbours_Å": {"F81": "H82 0.92", "H82": "F81 0.92"}, "hirshfeld_charges_e": {"F81": -0.22, "H82": 0.22}, "homo_lumo_gap_eV": {"r²SCAN+rVV10": 9.72, "HSE06-D3(BJ)": 10.73}}, {"state": "the adsorbed complex", "is": "a minimum off the path, the lowest that was found with the gas whole, which may lie at another site", "energy_eV": -0.58, "lengths_Å": {"F81–H82": 0.94, "H82–F80": 1.76, "F81–Ge41": 2.99}, "stiff_vibrations_per_cm": [3653], "bonded_neighbours_Å": {"Ge41": "Ge56 2.43, Ge49 2.44, Ge33 2.46, Ge36 2.46", "F80": "Ge56 1.78", "F81": "H82 0.94", "H82": "F81 0.94"}, "hirshfeld_charges_e": {"Ge41": 0.0, "F80": -0.19, "F81": -0.17, "H82": 0.17}, "gap_eV": {"r²SCAN+rVV10": 1.36, "HSE06-D3(BJ)": 1.74}, "dipole_e_Å": -1.63}, {"state": "the path's start", "is": "a minimum", "energy_eV": -0.5, "lengths_Å": {"Ge49–F81": 3.08, "Ge52–H82": 2.73, "F81–H82": 0.94, "Ge49–Ge52": 2.52}}, {"state": "the saddle", "is": "a saddle", "energy_eV": 0.75, "lengths_Å": {"Ge49–F81": 2.13, "Ge52–H82": 2.37, "F81–H82": 0.97, "Ge49–Ge52": 3.23}, "angles_deg": {"H82–F81–Ge49": 95, "Ge52–Ge49–F81": 70, "F81–H82–Ge52": 146, "Ge49–Ge52–H82": 48}, "stiff_vibrations_per_cm": [3138], "bonded_neighbours_Å": {"Ge49": "F73 1.76, F81 2.13, Ge42 2.43, Ge41 2.43", "Ge52": "F76 1.77, Ge44 2.47, Ge45 2.47", "F81": "H82 0.97, Ge49 2.13", "H82": "F81 0.97"}, "hirshfeld_charges_e": {"Ge49": 0.3, "Ge52": 0.14, "F81": -0.07, "H82": 0.16}, "gap_eV": {"r²SCAN+rVV10": 1.19, "HSE06-D3(BJ)": 1.57}, "dipole_e_Å": -1.51}, {"state": "the path's end", "is": "a minimum", "energy_eV": -0.94, "lengths_Å": {"Ge49–F81": 1.77, "Ge52–H82": 1.52, "F81–H82": 2.52, "Ge49–Ge52": 4.13}, "stiff_vibrations_per_cm": [2165], "bonded_neighbours_Å": {"Ge49": "F73 1.73, F81 1.77, Ge42 2.42, Ge41 2.42", "Ge52": "H82 1.52, F76 1.80, Ge44 2.44, Ge45 2.44", "F81": "Ge49 1.77", "H82": "Ge52 1.52"}, "hirshfeld_charges_e": {"Ge49": 0.35, "Ge52": 0.27, "F81": -0.2, "H82": -0.01}, "gap_eV": {"r²SCAN+rVV10": 1.39, "HSE06-D3(BJ)": 1.77}, "dipole_e_Å": -1.56}]}, "structures": {"about": "Positions in Å of the reacting groups and the atoms that hold them, with the vacuum along +z. The minima and saddles are r²SCAN+rVV10's. The slab is periodic in its plane, so two bonded atoms may be printed a cell apart.", "the path's start": "Ge41 4.29 4.19 14.02; Ge42 7.13 7.02 14.07; Ge44 7.01 1.44 14.04; Ge45 9.85 4.30 14.03; Ge49 6.16 5.13 15.26; Ge52 7.94 3.35 15.23; F73 5.66 5.48 16.89; F76 8.38 3.01 16.91; F81 8.56 5.58 17.15; H82 8.61 4.71 17.50", "the saddle": "Ge41 4.22 4.11 13.96; Ge42 7.20 7.09 13.96; Ge44 7.08 1.53 14.08; Ge45 9.78 4.23 14.08; Ge49 5.67 5.64 15.17; Ge52 7.94 3.37 15.49; F73 4.50 6.81 15.79; F76 8.80 2.52 16.79; F81 6.04 5.28 17.24; H82 6.72 4.61 17.09", "the path's end": "Ge41 4.21 4.16 13.97; Ge42 7.15 7.10 13.96; Ge44 7.02 1.47 14.05; Ge45 9.84 4.29 14.05; Ge49 5.73 5.59 15.21; Ge52 8.64 2.67 15.42; F73 4.89 6.43 16.47; F76 9.91 1.40 15.30; F81 6.82 4.49 16.07; H82 8.49 2.82 16.92"}, "run_times": ["search for the step's paths with the learned potential PET-MAD and D3(BJ) (82 atoms): 3,284 s on 16 vCPUs (AMD EPYC).", "starts for a second search with the learned potential PET-MAD and D3(BJ) (82 atoms): 150 s on 8 vCPUs (Intel Xeon).", "searches for saddles and their ends with a learned potential, and not DFT (82 atoms): 122 s on one shared H100.", "single points on a second search's paths with the learned potential PET-MAD and D3(BJ) (82 atoms): 24 s on 4 vCPUs (AMD EPYC).", "search for the lowest product with the learned potential PET-MAD and D3(BJ) (82 atoms): 231 s on 16 vCPUs (AMD EPYC).", "first guesses at the step's saddles with the learned potential PET-MAD and D3(BJ) (82 atoms): 228 s on 16 vCPUs (AMD EPYC).", "relaxations with a learned potential, and not DFT (82 atoms): 30 s on one shared H100.", "checks of the proposed structures with the learned potential PET-MAD and D3(BJ) (82 atoms): 27 s on 8 vCPUs (AMD EPYC).", "single points of a molecule or a capped cluster in HSE06-D3(BJ), ωB97M-V, r²SCAN+rVV10, in a triple-zeta basis, in PySCF, 4 runs (23 to 25 atoms): 264 to 380 s each on 32 vCPUs (AMD EPYC, Intel Xeon).", "single points of a molecule or a capped cluster in HSE06-D3(BJ), ωB97M-V, r²SCAN+rVV10, in a triple-zeta basis, in PySCF (2 atoms): 10 s on 8 vCPUs (AMD EPYC)."]}